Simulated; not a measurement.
{"property": "capture of carriers at a defect's level", "host": "β-Si₃N₄", "formula": "Si3N4", "space_group": "P6_3/m", "defect": "Hf on a site of Si", "symbol": "Hf_Si", "level": "(-1/-2)", "series": ["Capture at the levels of Hf_Si in β-Si₃N₄", "Capture at the (-1/-2) level of Hf_Si in β-Si₃N₄, alone and with a neighbouring defect", "Capture at the (-1/-2) level of defects on a site of Si in β-Si₃N₄", "Capture at the (-1/-2) level of Hf on a cation's site, in several hosts"], "method": "Every value is calculated by DFT, and not measured, in our plane-wave PAW DFT code. Each is under its method's name: the screened hybrid HSE06; DD-r²SCAN, which is r²SCAN with a share of 1/ε∞ = 0.248 of unscreened exact exchange; the middle-range hybrid HISS; or plain r²SCAN, whose gap is too narrow. The cell has 168 sites, on r²SCAN's lattice, with one mean-value k-point and smooth cutoffs centred on 480 eV (HSE06 and HISS) and 510 eV (DD-r²SCAN and r²SCAN). Each charge's start came from a search of many sites, shapes and spins in r²SCAN and HSE06, on an earlier build. HSE06 relaxed those starts. To find two states that a downhill path joins, one charge's structure is then given the other charge and relaxed. Each method relaxed both states at those spins, and followed each along the line through the minima, with closed shells kept unpolarised. Lower electronic states were searched for at both minima's structures, and not at the other points. The points take a looser SCF tolerance than the default, which moved a test's energy by under 0.2 meV. Where the carrier leaves its orbital on the defect, the difference of the two curves is extended as a straight line. Levels have Kumagai and Oba's correction (Phys. Rev. B 89, 195205), and count from that method's own band edges. The ions beyond the cell are added, as a second vibration that a point charge displaces, to the relaxation energies, Huang–Rhys factors, light, barriers and cross-sections. Cross-sections follow Alkauskas, Yan and Van de Walle (Phys. Rev. B 90, 075202), on each method's anharmonic curves. All take HSE06's electron–phonon coupling with the bands within 26 meV of the edge, uncorrected for the cell's charge, and a point charge's Sommerfeld factor at HSE06's harmonic mean mass. That analysis is by our own code. There is no spin–orbit coupling, dispersion term, vibrational entropy or narrowing of the gap by vibrations.", "lab_check": {"result": "This kind missed most of the marks that were set before it was compared with measurements. Only its levels passed. The figures are HSE06's, mostly for Si, Ge and GaN, and no gate oxide or silicon nitride was checked.", "levels": "Passed in HSE06 and DD-r²SCAN, and missed in the other two. 55 of 57 were found, and missed by 0.13 eV on average (10% of the gap), and by up to 0.67. DD-r²SCAN's missed by 0.13, HISS's by 0.18 and r²SCAN's by 0.28. Differences within a host missed by 0.14 eV, which is 90% of their mean size, though those over 0.2 eV had the right sign in 93% of pairs. The only three in oxides (Ga₂O₃ and ZnO) were all about 0.4 eV too shallow (34 to 71% of their depth). HSE06's gaps of GaN and AlN are 8% too narrow, and the other hybrids' 5 to 16% too wide. Oxides' gaps may be further off.", "relaxation_energies": "Missed. 20 were too large by 0.17 eV on average (53% of the measured mean), as an offset and not a factor, and the other hybrids' were larger still. In GaN about 0.07 eV of that comes from how the measured ones are defined. Changes within a host were good to 28%, and those over 0.1 eV had the right sign in 96% of pairs. Ten phonon energies were 37% too low, largely as they leave out the ions beyond the cell.", "light": "Missed. All 16 energies were too low, by 0.45 eV on average (17%; DD-r²SCAN's missed by 12% and HISS's by 11%) and by up to 1.3 in ZnO, though changes over 0.2 eV within a host all had the right sign. Ten widths in GaN were within 11% on average, but their order was unreliable.", "cross_sections": "Missed badly. 30 of 44 got a value. The 16 that release under three times their relaxation energy were off by a median factor of 10, and by up to 10⁵. The other 14 were off by a median factor of about 6,000, and by up to 10¹⁰ or more, nearly all too low, as were all 7 at attractive centres.", "barriers": "Missed. The cross-sections' own had a value for only 11, which missed by 0.02 eV on average, or as much as their size. Of the 16 classical barriers on the curves, 8 were under 0.1 eV, and the rest were 0.12 to 2.3 eV. So a high barrier or a small cross-section here doesn't show that the real capture is slow."}, "known_error": "A random sample, of 69 levels of 25 defects, was repeated in HSE06 in a cell about twice as large, at one k-point. In gaps over 2 eV the levels moved by 0.3% of the gap on average, the relaxation energies by 1.5% of their mean and the barriers by 5% of theirs. In narrower gaps those were 1.3%, 7% and 27%, the last mostly in a few cases. Cross-sections typically moved under twofold, but at worst by over 10⁵ (in Ge). By the later, fuller set of those repeats, about one in nine distances between the minima, and one in seven Huang–Rhys factors, moved by 10% or more. Searching 26 crossings in all coordinates changed their barriers by about 20% of their mean, and lowered 5 by over 0.1 eV. In a small cell, VASP's HSE06 repeated 172 sums of the two relaxation energies to 0.3% of their mean in the wider gaps, and to 0.5% in the narrower. In one more it ended in another electronic state, and was 55% higher. A barrier that rests on an extended curve is rough. Searching 61 defects again, with three times the random moves, found a lower state at 7 of their 183 stable charges (4%).", "definitions": "Q is the mass-weighted distance along the straight line from the higher charge's minimum (x = 0) to the lower's (x = 1). A charge's relaxation energy is its energy at the other's structure above its own minimum. Its phonon energy is from the cell's curvature along Q about that minimum, and its Huang–Rhys factor counts the phonons in its relaxation. A barrier on the curves is the least classical energy at which the two states meet, with the carrier at its band's edge. Tunnelling or a crossing off the line can make a real activation energy far lower, and a repulsive centre's field adds to it. Marcus's is (released − λ)²/4λ, for the mean relaxation energy λ, where the two are within twofold. A capture is inverted if it releases more than the final charge's relaxation energy. Light's energies are vertical ones, between the level and that band's edge. They're given where they lie in the gap and both charges keep the carrier on the defect, and don't show that it glows. A width is at half height, for a Gaussian. It takes one vibration along the line for all those in the cell, and so is narrower than they would give wherever soft and stiff ones both take part. A cross-section is for direct capture by many phonons alone, into one final structure, and is the coefficient over √(3kT/m), with the density-of-states mass. It leaves out capture through excited or hydrogen-like states, other vibrations, Auger capture and light, so a real one can be far larger. The carrier is taken to be in its band, though many oxides trap holes by themselves. A host's atom between the sites, with an empty site beside it, has sometimes just swung aside by about 1 Å, with its bonds whole. A small v is a vacancy.", "band_gap_eV": {"HSE06": 5.77, "DD-r²SCAN": 6.95, "HISS": 6.62, "r²SCAN": 4.99}, "level_above_valence_band_eV": {"HSE06": 5.04, "DD-r²SCAN": 5.72, "HISS": 5.7, "r²SCAN": 4.44}, "distance_between_the_minima_u½Å": {"HSE06": 2.26, "DD-r²SCAN": 2.19, "HISS": 2.26, "r²SCAN": 2.18}, "longest_move_of_an_atom_Å": {"HSE06": 0.22, "DD-r²SCAN": 0.22, "HISS": 0.23, "r²SCAN": 0.22}, "part_of_each_relaxation_energy_from_ions_beyond_the_cell_eV": 0.21, "states": [{"charge": -1, "net_spin_μB": 1, "structure_in_HSE06": "One Hf lies 0.30 Å from a 4-fold site of Si, with 5 N at 2.00 to 2.72 Å.", "relaxation_energy_eV": {"HSE06": 1.62, "DD-r²SCAN": 1.67, "HISS": 1.73, "r²SCAN": 1.56}, "phonon_energy_meV": {"HSE06": 46, "DD-r²SCAN": 48, "HISS": 48, "r²SCAN": 46}, "Huang_Rhys_factor": {"HSE06": 33.0, "DD-r²SCAN": 32.0, "HISS": 34.0, "r²SCAN": 31.0}}, {"charge": -2, "net_spin_μB": 0, "structure_in_HSE06": "One Hf lies 0.33 Å from a 4-fold site of Si, with 5 N at 2.00 to 2.74 Å.", "relaxation_energy_eV": {"HSE06": 1.21, "DD-r²SCAN": 1.28, "HISS": 1.33, "r²SCAN": 1.12}, "phonon_energy_meV": {"HSE06": 50, "DD-r²SCAN": 52, "HISS": 53, "r²SCAN": 50}, "Huang_Rhys_factor": {"HSE06": 21.0, "DD-r²SCAN": 22.0, "HISS": 23.0, "r²SCAN": 20.0}}], "electron_capture": {"reaction": "Hf_Si(-1) + e⁻ → Hf_Si(-2)", "centre": "repulsive", "energy_released_eV": {"HSE06": 0.73, "DD-r²SCAN": 1.23, "HISS": 0.92, "r²SCAN": 0.55}, "barrier_on_the_curves_eV": {"HSE06": 0.07, "DD-r²SCAN": 0.0, "HISS": 0.05}, "Marcus's_barrier_eV": {"HSE06": 0.08, "DD-r²SCAN": 0.01, "HISS": 0.06, "r²SCAN": 0.12}, "absorbed_light_that_frees_the_carrier_eV": {"HSE06": 2.35, "DD-r²SCAN": 2.9, "HISS": 2.66, "r²SCAN": 2.1}, "direct_multiphonon_cross_section_at_300_K_cm²": {"HSE06": 1.2e-17, "DD-r²SCAN": 1.1e-16, "HISS": 2.7e-17, "r²SCAN": 2.9e-18}, "its_range_among_the_hybrids_in_decades": 1.0, "in_HSE06": {"coupling_eV_per_u½Å": 0.08, "coupling_taken_at": "Hf_Si(-2)", "Sommerfeld_factor_at_300_K": 0.0019, "coefficient_at_300_K_cm³_per_s": 1.7e-10, "cross_section_cm²": {"150 K": 1.3e-18, "450 K": 3.7e-17}, "its_activation_energy_near_300_K_eV": 0.08}}, "hole_capture": {"reaction": "Hf_Si(-2) + h⁺ → Hf_Si(-1)", "centre": "attractive", "energy_released_eV": {"HSE06": 5.04, "DD-r²SCAN": 5.72, "HISS": 5.7, "r²SCAN": 4.44}, "barrier_rests_on_an_extended_curve_in": "HSE06, DD-r²SCAN, HISS and r²SCAN", "barrier_on_the_curves_eV": {"HSE06": "over 2.5", "DD-r²SCAN": "over 2.5", "HISS": "over 2.5"}, "Marcus's_barrier_eV": {"HSE06": 2.33, "DD-r²SCAN": "over 2.5", "HISS": "over 2.5", "r²SCAN": 1.79}, "emitted_light_eV": {"HSE06": 3.42, "DD-r²SCAN": 4.06, "HISS": 3.97, "r²SCAN": 2.89}, "its_width_at_0_K_eV": {"HSE06": 0.75, "DD-r²SCAN": 0.77, "HISS": 0.79, "r²SCAN": 0.74}, "doubts_on_the_cross_section": "In HSE06 the capture releases over three times its relaxation energy, where one vibration gives far too little, and other routes usually take over. An attractive centre often captures much faster through its hydrogen-like states.", "direct_multiphonon_cross_section_at_300_K_cm²": {"HSE06": "under 1e-24", "DD-r²SCAN": "under 1e-24", "HISS": "under 1e-24", "r²SCAN": "under 1e-24"}, "in_HSE06": {"coupling_eV_per_u½Å": 0.0048, "coupling_taken_at": "Hf_Si(-1)", "Sommerfeld_factor_at_300_K": 41.0}}, "agreement_between_methods": {"the_level_lies": {"in the gap's upper half": "HSE06, DD-r²SCAN, HISS and r²SCAN"}, "the_lower_barrier_on_the_curves_is": {"the electron's": "HSE06, DD-r²SCAN, HISS and r²SCAN"}, "the_electron's_capture_is": {"not inverted": "HSE06, DD-r²SCAN, HISS and r²SCAN"}, "the_hole's_capture_is": {"inverted": "HSE06, DD-r²SCAN, HISS and r²SCAN"}, "range_of_λ_among_the_hybrids_as_percent_of_its_mean": 8}, "atoms_in_HSE06": {"orbital_that_takes_the_carrier": "By Löwdin's projections at x = 0.5 and one k-point, which can make like atoms differ, it has 39% on Hf1 (mostly d), 12% on Si1 (mostly p), 12% on Si2 (mostly p) and 7% on N6 (mostly p), and 3% on the half of the atoms that is furthest from the defect.", "columns": "atom | place at x = 0, in Å from the defect's middle | move to x = 1, in Å | moments at x = 0 and 1, in μB | Bader charges likewise", "nearest_atoms": ["Hf1 | 0.00 0.00 0.00 | -0.02 -0.02 0.00 | 0.39 0.00 | 2.16 2.20", "N1 | -0.62 -0.62 1.80 | 0.05 -0.01 0.03 | 0.04 0.00 | -2.30 -2.26", "N2 | -0.62 -0.61 -1.80 | 0.05 0.00 -0.03 | 0.04 0.00 | -2.30 -2.26", "N3 | 0.54 1.95 -0.01 | -0.01 0.00 0.00 | 0.01 0.00 | -2.25 -2.26", "N4 | 1.92 -0.81 0.00 | 0.00 0.00 0.00 | 0.01 0.00 | -2.25 -2.26", "N5 | -2.18 1.62 0.00 | -0.02 0.03 0.00 | 0.01 0.00 | -2.39 -2.39", "Si1 | -1.96 -1.57 -1.45 | 0.05 0.08 0.20 | 0.10 0.00 | 3.15 2.69", "Si2 | -1.96 -1.57 1.46 | 0.05 0.08 -0.20 | 0.10 0.00 | 3.15 2.70", "N6 | -1.90 -2.56 0.00 | -0.15 -0.15 0.00 | 0.06 0.00 | -2.44 -2.41", "N7 | -3.35 -0.53 -1.45 | -0.01 0.02 -0.01 | 0.02 0.00 | -2.41 -2.40", "N8 | -3.35 -0.53 1.46 | -0.01 0.02 0.01 | 0.02 0.00 | -2.41 -2.40", "N9 | -1.98 -2.56 -2.93 | 0.02 0.03 0.06 | 0.01 0.00 | -2.39 -2.36", "N10 | -1.98 -2.56 2.94 | 0.01 0.03 -0.05 | 0.01 0.00 | -2.38 -2.36", "Si3 | -1.72 -4.27 0.00 | -0.04 -0.09 0.00 | 0.02 0.00 | 3.18 3.19"]}, "curves_in_HSE06": {"columns": "x | Q in u½Å | the cell's energy in eV above its own minimum, of Hf_Si(-1) | of Hf_Si(-2). Brackets mark a point that the curve leaves out, as one charge's electrons are changing their state there or before it, and a dash one that wasn't obtained.", "points": ["-1.34 | -3.05 | 2.613 | –", "-1.02 | -2.30 | 1.425 | (3.021)", "-0.68 | -1.55 | 0.616 | (2.212)", "-0.33 | -0.74 | 0.137 | 1.539", "0.00 | 0.00 | 0.000 | 1.000", "0.25 | 0.57 | 0.080 | 0.631", "0.50 | 1.13 | 0.330 | 0.315", "0.75 | 1.70 | 0.766 | 0.088", "1.00 | 2.26 | 1.411 | 0.000", "1.32 | 3.00 | 2.595 | 0.185", "1.57 | 3.56 | 3.784 | 0.630", "1.83 | 4.14 | 5.259 | 1.429", "2.08 | 4.71 | (6.934) | 2.632"]}, "host_crystal": {"primitive_cell_Å": ["0.0000 0.0000 -2.9061", "3.8027 -6.5865 0.0000", "-7.6055 0.0000 0.0000"], "supercell_matrix": [[0, 2, 1], [0, 1, -1], [-4, -1, 0]], "nearest_image_Å": 13.2, "means_over_directions_in_r²SCAN": {"optical_permittivity": 4.02, "static_permittivity": 7.75, "mean_longitudinal_optical_phonon_meV": 130}, "masses_of_one_band_and_valley_in_HSE06": {"electron": {"density_of_states": 0.71, "harmonic_mean": 0.47}, "hole": {"density_of_states": 1.0, "harmonic_mean": 0.96}}}, "run_times": ["HSE06 relaxation and search for lower electronic states in our DFT code, 3 runs (168 atoms): 22 to 25 s each on one H100.", "HSE06 in our DFT code: both charges' relaxations, the points of both curves, and the searches for lower electronic states (168 atoms): 174 s on one H100.", "HSE06 relaxation of the perfect supercell, and band edges in the primitive cell, in our DFT code (168 atoms): 27 s on one H200.", "HSE06 electron–phonon couplings with the band edges in our DFT code (168 atoms): 105 s on one H100.", "DD-r²SCAN in our DFT code: both charges' relaxations, the points of both curves, and the searches for lower electronic states (168 atoms): 182 s on one H100.", "DD-r²SCAN relaxation of the perfect supercell, and band edges in the primitive cell, in our DFT code (168 atoms): 17 s on one H200.", "HISS in our DFT code: both charges' relaxations, the points of both curves, and the searches for lower electronic states (168 atoms): 197 s on one H100.", "HISS relaxation of the perfect supercell, and band edges in the primitive cell, in our DFT code (168 atoms): 37 s on one H200.", "r²SCAN in our DFT code: both charges' relaxations, the points of both curves, and the searches for lower electronic states (168 atoms): 599 s on 32 vCPUs (AMD EPYC 9755).", "r²SCAN relaxation of the perfect supercell, and band edges in the primitive cell, in our DFT code (168 atoms): 12 s on 32 vCPUs (AMD EPYC)."]}